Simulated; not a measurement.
{"formula": "Rb2TcBr6", "space_group": "Fm-3m", "property": "band gap", "method": {"name": "HSE06, without phonons or spin–orbit coupling", "program": "dft", "known_error": "In our one test on a magnet of a 4d or 5d metal HSE06's gap was about 2 eV wider than the measured one, and in 44 magnetic insulators of 3d metals it missed by 0.7 eV on average."}, "notes": ["Whether the gap is direct is judged in the zone of the magnetic cell, which is twice as large as the crystal's primitive cell and folds its bands.", "Excitations within a partly filled d shell can absorb light far below this gap.", "The remaining notes are on the crystal's structure and ground state.", "r²SCAN+rVV10 can choose the wrong magnetic order, or give one to a crystal that really has none."], "values": {"band_gap_eV": 2.59, "gap_type": "direct", "least_direct_gap_eV": 2.59}, "structure": {"cell": {"a": 10.409}, "sites": [["Rb", "8c", 0.25, 0.25, 0.25], ["Tc", "4a", 0, 0, 0], ["Br", "24e", 0.242, 0, 0]], "relaxed_in": "r²SCAN+rVV10", "starting_structure": "a calculated one, made by putting other elements into a structure from the Materials Project or the Crystallography Open Database and relaxing it with the learned potential PET-OMat"}, "ground_state": {"method": "r²SCAN+rVV10", "program": "dft", "energy_above_hull_meV_per_atom": 0, "band_gap_eV": 1.78, "magnetic_order": "antiferromagnetic"}, "run_times": {"this_property": ["HSE06 single point with band energies (18 atoms, 18 k-points, bands at 6 k-points, spin-polarised): 38 s on 16 vCPUs (AMD EPYC)."]}}